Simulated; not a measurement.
{"series": "Nb on Ge's site in Ge, at each charge, as a scatterer of heat", "what_changes": "the charge", "about": "These values are gathered from the members' own records, and the series may have further members that aren't given here. A pair of members is compared in the methods that have both. The methods disagree on it if two put it in opposite orders, each by more than any stated margin, and it's otherwise too close to tell if one is within that margin. Signs are counted likewise. A percentage is null where the mean size is within the margin. Agreement between methods doesn't show that they're right.", "quantities": [{"quantity": "the thermal resistivity that 1e20 defects per cm³ add at 300 K, in m K/kW", "methods_and_checks": ["Each value is from VASP's force constants in that method, our T-matrix for one defect, and phono3py's Boltzmann equation, with our own sum over the three lowest branches. HSE06 and PBEsol take part of their force constants from r²SCAN, so the three aren't independent. Scattering by free carriers is left out, and for dopants that give them the measured added resistivity is typically four times r²SCAN's. For other impurities r²SCAN's is typically off by a factor of 1.6, either way. Both missed our pass mark of 1.5. Defects nearly always lower the conductivity, so the tally of signs says little here."], "members": [{"member": "a charge of +1", "note": "It's rough in every method, for a reason that its own record gives. In r²SCAN the guest has moved 2.2 Å off the site of the Ge that it replaces, so it isn't a plain substitution, and is more like an interstitial beside a vacancy.", "r²SCAN": 19.7, "HSE06": 17.4, "PBEsol": 38.3}, {"member": "a charge of 0", "r²SCAN": 16.7}]}, {"quantity": "the fall in the conductivity, as a mean over directions, at 300 K with 1e20 defects per cm³, in per cent", "methods_and_checks": ["Each value is from VASP's force constants in that method, our T-matrix for one defect, and phono3py's Boltzmann equation, with our own sum over the three lowest branches. HSE06 and PBEsol take part of their force constants from r²SCAN, so the three aren't independent. Scattering by free carriers is left out, and for dopants that give them the measured added resistivity is typically four times r²SCAN's. For other impurities r²SCAN's is typically off by a factor of 1.6, either way. Both missed our pass mark of 1.5. Defects nearly always lower the conductivity, so the tally of signs says little here."], "members": [{"member": "a charge of +1", "note": "It's rough in every method, for a reason that its own record gives. In r²SCAN the guest has moved 2.2 Å off the site of the Ge that it replaces, so it isn't a plain substitution, and is more like an interstitial beside a vacancy.", "r²SCAN": 53.2, "HSE06": 52.5, "PBEsol": 65.0}, {"member": "a charge of 0", "r²SCAN": 49.2}]}, {"quantity": "the guest's mean stiffness against being moved alone, as a change in per cent from that of the atom that it replaces", "methods_and_checks": ["Each value is from VASP's force constants in that method, our T-matrix for one defect, and phono3py's Boltzmann equation, with our own sum over the three lowest branches. HSE06 and PBEsol take part of their force constants from r²SCAN, so the three aren't independent. Scattering by free carriers is left out, and for dopants that give them the measured added resistivity is typically four times r²SCAN's. For other impurities r²SCAN's is typically off by a factor of 1.6, either way. Both missed our pass mark of 1.5."], "members": [{"member": "a charge of +1", "note": "It's rough in every method, for a reason that its own record gives. In r²SCAN the guest has moved 2.2 Å off the site of the Ge that it replaces, so it isn't a plain substitution, and is more like an interstitial beside a vacancy.", "r²SCAN": 13.0, "HSE06": 16.0, "PBEsol": 20.0}, {"member": "a charge of 0", "r²SCAN": 9.0}]}]}